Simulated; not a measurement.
{"defect": "a vacancy of Al", "place": "1.6 Å into the Al₀.₅Ga₀.₅N from interface 1, the Ga face, (0001), of GaN under Al₀.₅Ga₀.₅N", "stack": "Al₀.₅Ga₀.₅N on GaN(0001)", "series": ["the vacancy at site 177 in a stack of Al₀.₂₅Ga₀.₇₅N on GaN(0001), and in stacks of the same bonding, by the barrier's share of Al", "the Al vacancy in a stack of Al₀.₅Ga₀.₅N on GaN(0001), by its depth at interface 1, the Ga face, (0001), of GaN under Al₀.₅Ga₀.₅N"], "model": "The clean cell has 320 atoms and is 12.7 × 11.0 Å in the plane. It repeats 13 Å of GaN and 13 Å of Al₀.₅Ga₀.₅N, with no vacuum. The cell is a coherent (0001) superlattice of 13 Å of GaN and 13 Å of Al₀.₅Ga₀.₅N, with GaN's r²SCAN lattice constant in the plane (a = 3.184 Å). The Al₀.₅Ga₀.₅N is stretched by 1.3%. An alloy is ordered, so that each site's four neighbours have their sublattice's mean composition, and its band edges differ somewhat from a random one's. The stack has no carriers to screen its interfaces' polarisation charges, so each layer has a field, and there is no electron gas. It was built from the ideal lattices, and r²SCAN relaxed its atoms and its period.", "method": "Plane-wave PAW DFT in our DFT code, with waves that fade out about a cutoff of 510 eV and end at 561, the one k-point (¼, ¼, ¼) and 0.01 eV of Gaussian smearing. The meta-GGA r²SCAN and the screened hybrid HSE06 each relaxed all the atoms, at a fixed lattice. The learned potential PET-MAD, which knows no charge, relaxed 84 starts near this site and proposed 30 forms. Rough neutral single points, and then the relaxed states' orbitals, suggested which charges could be stable with the Fermi level between about -0.3 and 3.8 eV on HSE06's scale below. No charge past ±4 was tried, nor past ±2 in a cell that differs from the clean one only by an O atom or an added H. r²SCAN relaxed the likeliest forms, and some that were built by rule, with the charge +4, +3, +2, +1, 0, −1, −2 or −3. In each charge that it held, it also relaxed any new form among the lowest two that another learned potential found from those forms and 32 or more distortions. That search had two rounds, whose starts and forms are counted together, repeats included. The second had more and other distortions, and handed up to twice as many forms to r²SCAN. HSE06 relaxed the lowest of them and further starts, with the charge +4, +3, +2, +1, 0, −1, −2 or −3. Each charge's lowest state was then solved again, in every functional, with a free spin and a search for lower electronic states. A charge counts only if it stays at the defect. Its periodic images are removed by this study's own solution of Komsa and Pasquarello's model, with a Gaussian charge and a fitted dipole between layers of calculated permittivity, lined up at the far atoms. As a check, HSE06 relaxed each state again in a cell of twice the area, without that search. A layer's band edges are calculated apart, in the same functional on a k-mesh, and lined up by the potential at its inner atoms. They are the bulk material's, and lack a thin layer's confinement, though a monolayer's are those of the lone sheet. A crystal's have r²SCAN's shift from spin–orbit coupling, which nothing else has, and a glass's lie in the tails of its bands. No energy has vibrations or temperature.", "known_errors": "Against 10 measured levels of dangling bonds at Si and SiC under SiO₂, HSE06 was 0.58 eV off on average (28% of the gap). That failed our check, as it did no better between like cases than predicting no change. On Si its +1/0 levels were on average 0.31 eV too low (28%), and its 0/−1 levels 0.13 eV too high (12%). On SiC those of a C adatom over a second-layer C, which may not be the measured centre, were 2.01 eV too high (62%). Against 46 measured levels of main-group defects in bulk crystals, placed in the middle of such stacks' channels, HSE06 gave a value for 43, and was 0.13 eV off on average (7% of the gap). That missed our marks, but beat predicting no change between like cases. Against 24 measured levels of transition metals placed likewise, HSE06 was 0.18 eV off on average (13% of the gap). That passed our check. Against 7 measured valence offsets of heterojunctions, HSE06 was 0.12 eV off on average (23% of their size). That missed our marks, but beat predicting no change between like cases. HSE06's isotropic hyperfine couplings were a median of 22% from 9 measured ones. That missed our marks, but beat predicting no change between like cases. A 4×4 k-mesh moved r²SCAN's formation energies of seven defects by up to 0.03 eV (about 1%) in a stack on Si that is 12 Å wide, and a Si vacancy's by 0.18 eV (about 5%) in one of 11 Å. The search for forms had one round unless the method says two, and it can miss a lower one, above all in a glass. After one round, a harder search put some charge over 0.1 eV lower in r²SCAN in 18 of 70 random defects, by 0.55 eV on average (19% of those formation energies) and up to 1.3. After two, a third round did so in 8 of 50 others, by 0.47 eV on average (23% of those formation energies) and up to 1.0. A state with fewer than two unpaired electrons had our DFT code's light search for lower electronic states, and its standard one lowered none of 180 such states. In 139 defects, VASP's r²SCAN levels on the same structures differed by 0.02 eV on average (0.8% of the first layer's HSE06 gap).", "notes": ["In HSE06's charge +4, +3 and +2 a neighbouring N has moved into the vacant site and left its own, which makes another defect. So a level between such a charge and another joins two different defects.", "HSE06's charge +1 has opposed spins, and is a broken-symmetry state.", "At a level outside the gap of GaN, one of the two charges would in time give its carrier to those bands. It stays at the defect here, since this thin cell's gap is wider or its own atoms hold it."], "conventions": "Edges, levels and orbitals count from each functional's own valence edge of GaN, where that layer comes nearest to the defect. A formation energy has the Fermi level there, and exchanges atoms with fcc Al. A solid element has its r²SCAN structure, a dense k-mesh, and no spin unless it's Cr, Mn, Fe, Co or Ni. A hybrid's energy for a metal is a doubtful zero, as the program often warned there of an unstable state, and its search lowered Co and Ni by 0.1 to 0.3 eV an atom. Atoms keep their numbers in the clean stack. The near atoms' places count from the defect's centre, with z across the layers. Each is at its periodic image nearest that, so a bond may cross the cell's edge. An IAO charge is an atom's charge in our DFT code's intrinsic atomic orbitals. A distortion includes any shift of whole layers against each other, which so small a cell can exaggerate.", "the_site_in_the_clean_stack_in_HSE06": {"atoms": [{"atom": "Al177", "bonds_angstrom": ["N 1.897", "N 1.900", "N 1.912", "N 1.912"], "bond_angles_degrees": [107.5, 108.2, 108.2, 110.0, 110.0, 112.7], "iao_charge": 1.08}], "distances_between_its_neighbours_angstrom": [3.06, 3.09, 3.09, 3.12, 3.12, 3.18]}, "band_edges_eV": {"HSE06": {"GaN": {"valence": 0.0, "conduction": 3.21}, "Al₀.₅Ga₀.₅N": {"valence": -0.32, "conduction": 3.82}}, "HISS": {"GaN": {"valence": 0.0, "conduction": 4.06}, "Al₀.₅Ga₀.₅N": {"valence": -0.36, "conduction": 4.7}}, "TASK": {"GaN": {"valence": 0.0, "conduction": 3.11}, "Al₀.₅Ga₀.₅N": {"valence": -0.33, "conduction": 3.84}}, "r²SCAN": {"GaN": {"valence": 0.0, "conduction": 2.36}, "Al₀.₅Ga₀.₅N": {"valence": -0.32, "conduction": 3.04}}, "G₀W₀ from HSE06, in the bulk crystal, on HSE06's scale, with no like correction to the defect's levels": {"known_error": "G₀W₀'s edges aren't shown to be better than the hybrids'. It has no vertex terms or vibrations, its gap of Si is 1.41 eV, or 26% over the 1.12 measured at room temperature, and a start from r²SCAN made seven crystals' gaps 6 to 15% narrower.", "GaN": {"valence": -0.8, "conduction": 3.11}, "Al₀.₅Ga₀.₅N": {"valence": -1.19, "conduction": 3.8}}}, "lowest held charges as the Fermi level rises through the gap of GaN": {"HSE06": ["+3", "0", "−1", "−2", "−3"], "HISS": ["+4", "+3", "+1", "0", "−1", "−2", "−3"], "TASK": ["+3", "0", "−1", "−2", "−3"], "r²SCAN": ["+3", "0", "−1", "−2", "−3"]}, "charge_transition_levels": [{"charges": "+4/+3", "eV": {"HSE06": -0.03, "HISS": 0.42, "TASK": -0.58}, "against GaN": {"under the valence edge": ["HSE06", "TASK"], "in the gap": ["HISS"]}, "in_HSE06": {"both_charges_can_be_the_lowest": true, "mass_weighted_distortion_angstrom_root_u": 1.9, "from the edges of GaN, eV": {"over_valence": -0.03, "under_conduction": 3.24}, "from the edges of Al₀.₅Ga₀.₅N, eV": {"over_valence": 0.3, "under_conduction": 3.85}, "at the fixed atoms of charge +4": {"vertical_level_eV": 0.71, "relaxation_energy_eV": 0.73}, "eV in a cell of twice the area": 0.0}}, {"charges": "+3/+2", "eV": {"HSE06": 1.03, "HISS": 1.37, "TASK": 0.5, "r²SCAN": 0.41}, "against GaN": {"in the gap": ["HSE06", "HISS", "TASK", "r²SCAN"]}, "in_HSE06": {"both_charges_can_be_the_lowest": false, "mass_weighted_distortion_angstrom_root_u": 4.1, "note": "The two charges differ in their bonds, so the distortion and any relaxation energy include that rebonding, which may have a barrier.", "from the edges of GaN, eV": {"over_valence": 1.03, "under_conduction": 2.19}, "from the edges of Al₀.₅Ga₀.₅N, eV": {"over_valence": 1.35, "under_conduction": 2.8}, "at the fixed atoms of charge +3": {"vertical_level_eV": 2.06, "relaxation_energy_eV": 1.03}, "at the fixed atoms of charge +2": {"vertical_level_eV": -0.12, "relaxation_energy_eV": 1.15}, "eV in a cell of twice the area": 1.01}}, {"charges": "+3/0", "eV": {"HSE06": 0.87, "HISS": 1.13, "TASK": 0.15, "r²SCAN": 0.11}, "against GaN": {"in the gap": ["HSE06", "HISS", "TASK", "r²SCAN"]}, "in_HSE06": {"both_charges_can_be_the_lowest": true, "mass_weighted_distortion_angstrom_root_u": 11.5, "note": "The two charges differ in their bonds, so the distortion and any relaxation energy include that rebonding, which may have a barrier.", "from the edges of GaN, eV": {"over_valence": 0.87, "under_conduction": 2.35}, "from the edges of Al₀.₅Ga₀.₅N, eV": {"over_valence": 1.19, "under_conduction": 2.96}, "eV in a cell of twice the area": 0.82}}, {"charges": "+2/+1", "eV": {"HSE06": 0.89, "HISS": 0.61, "TASK": -0.08, "r²SCAN": -0.08}, "against GaN": {"in the gap": ["HSE06", "HISS"], "under the valence edge": ["TASK", "r²SCAN"]}, "in_HSE06": {"both_charges_can_be_the_lowest": false, "mass_weighted_distortion_angstrom_root_u": 10.8, "note": "The two charges differ in their bonds, so the distortion and any relaxation energy include that rebonding, which may have a barrier.", "from the edges of GaN, eV": {"over_valence": 0.89, "under_conduction": 2.32}, "from the edges of Al₀.₅Ga₀.₅N, eV": {"over_valence": 1.21, "under_conduction": 2.94}, "at the fixed atoms of charge +2": {"vertical_level_eV": 2.5, "relaxation_energy_eV": 1.61}, "eV in a cell of twice the area": 0.76}}, {"charges": "+1/0", "eV": {"HSE06": 0.68, "HISS": 1.42, "TASK": 0.01, "r²SCAN": 0.01}, "against GaN": {"in the gap": ["HSE06", "HISS", "TASK", "r²SCAN"]}, "in_HSE06": {"both_charges_can_be_the_lowest": false, "mass_weighted_distortion_angstrom_root_u": 1.5, "from the edges of GaN, eV": {"over_valence": 0.68, "under_conduction": 2.53}, "from the edges of Al₀.₅Ga₀.₅N, eV": {"over_valence": 1.0, "under_conduction": 3.14}, "at the fixed atoms of charge +1": {"vertical_level_eV": 1.05, "relaxation_energy_eV": 0.37}, "at the fixed atoms of charge 0": {"vertical_level_eV": 0.32, "relaxation_energy_eV": 0.36}, "eV in a cell of twice the area": 0.68}}, {"charges": "0/−1", "eV": {"HSE06": 1.36, "HISS": 1.66, "TASK": 0.85, "r²SCAN": 0.9}, "against GaN": {"in the gap": ["HSE06", "HISS", "TASK", "r²SCAN"]}, "in_HSE06": {"both_charges_can_be_the_lowest": true, "mass_weighted_distortion_angstrom_root_u": 2.0, "from the edges of GaN, eV": {"over_valence": 1.36, "under_conduction": 1.85}, "from the edges of Al₀.₅Ga₀.₅N, eV": {"over_valence": 1.68, "under_conduction": 2.46}, "at the fixed atoms of charge 0": {"vertical_level_eV": 2.01, "relaxation_energy_eV": 0.65}, "at the fixed atoms of charge −1": {"vertical_level_eV": 0.82, "relaxation_energy_eV": 0.54}, "eV in a cell of twice the area": 1.35}}, {"charges": "−1/−2", "eV": {"HSE06": 1.75, "HISS": 2.18, "TASK": 1.28, "r²SCAN": 1.31}, "against GaN": {"in the gap": ["HSE06", "HISS", "TASK", "r²SCAN"]}, "in_HSE06": {"both_charges_can_be_the_lowest": true, "mass_weighted_distortion_angstrom_root_u": 1.5, "from the edges of GaN, eV": {"over_valence": 1.75, "under_conduction": 1.46}, "from the edges of Al₀.₅Ga₀.₅N, eV": {"over_valence": 2.07, "under_conduction": 2.08}, "at the fixed atoms of charge −1": {"vertical_level_eV": 2.37, "relaxation_energy_eV": 0.63}, "at the fixed atoms of charge −2": {"vertical_level_eV": 1.18, "relaxation_energy_eV": 0.56}, "eV in a cell of twice the area": 1.8}}, {"charges": "−2/−3", "eV": {"HSE06": 2.12, "HISS": 2.62, "TASK": 1.66, "r²SCAN": 1.64}, "against GaN": {"in the gap": ["HSE06", "HISS", "TASK", "r²SCAN"]}, "in_HSE06": {"both_charges_can_be_the_lowest": true, "mass_weighted_distortion_angstrom_root_u": 2.4, "note": "The two charges differ in their bonds, so the distortion and any relaxation energy include that rebonding, which may have a barrier.", "from the edges of GaN, eV": {"over_valence": 2.12, "under_conduction": 1.09}, "from the edges of Al₀.₅Ga₀.₅N, eV": {"over_valence": 2.44, "under_conduction": 1.71}, "at the fixed atoms of charge −2": {"vertical_level_eV": 2.91, "relaxation_energy_eV": 0.79}, "at the fixed atoms of charge −3": {"vertical_level_eV": 1.53, "relaxation_energy_eV": 0.59}, "eV in a cell of twice the area": 2.16}}], "U = E(q+1) + E(q−1) − 2E(q), in eV, by q": {"+3": {"HSE06": 1.05, "HISS": 0.95, "TASK": 1.08}, "+2": {"HSE06": -0.14, "HISS": -0.76, "TASK": -0.58, "r²SCAN": -0.49}, "+1": {"HSE06": -0.21, "HISS": 0.81, "TASK": 0.09, "r²SCAN": 0.08}, "0": {"HSE06": 0.68, "HISS": 0.24, "TASK": 0.83, "r²SCAN": 0.89}, "−1": {"HSE06": 0.39, "HISS": 0.52, "TASK": 0.43, "r²SCAN": 0.41}, "−2": {"HSE06": 0.37, "HISS": 0.44, "TASK": 0.38, "r²SCAN": 0.33}}, "charge_states": [{"charge": "+4", "formation_energy_eV": {"HSE06": 7.06, "HISS": 6.16}, "in_HSE06": {"net_spin_moment_mu_B": 1, "atoms": [{"atom": "N193", "bonds_angstrom": {"N165": 1.261, "Ga221": 2.047, "Al213": 2.096}, "bond_angles_degrees": [109.2, 117.1, 119.7], "iao_charge": -0.38, "iao_charge_in_the_clean_stack": -0.96}, {"atom": "N165", "bonds_angstrom": {"N193": 1.261, "N173": 1.393}, "bond_angles_degrees": [120.5], "iao_charge": 0.07, "iao_charge_in_the_clean_stack": -0.91}, {"atom": "N173", "bonds_angstrom": {"N165": 1.393, "Al183": 2.007, "Ga186": 2.082, "Ga157": 2.139}, "bond_angles_degrees": [100.2, 101.0, 103.4, 109.0, 117.9, 123.6], "iao_charge": -0.56, "iao_charge_in_the_clean_stack": -0.96}, {"atom": "N169", "bonds_angstrom": {"Al181": 1.882, "Ga190": 1.938, "Ga153": 1.958}, "bond_angles_degrees": [113.5, 114.7, 120.3], "iao_charge": -0.63, "iao_charge_in_the_clean_stack": -0.96}, {"atom": "Ga149", "bonds_angstrom": {"N137": 1.865, "N129": 1.865, "N143": 1.868}, "bond_angles_degrees": [119.3, 119.5, 119.8], "iao_charge": 0.9, "iao_charge_in_the_clean_stack": 0.85}, {"atom": "Ga185", "bonds_angstrom": {"N161": 1.865, "N174": 1.874, "N201": 1.878}, "bond_angles_degrees": [115.1, 116.9, 122.5], "iao_charge": 0.9, "iao_charge_in_the_clean_stack": 0.84}, {"atom": "Ga191", "bonds_angstrom": {"N163": 1.865, "N172": 1.876, "N207": 1.877}, "bond_angles_degrees": [114.9, 115.8, 122.3], "iao_charge": 0.89, "iao_charge_in_the_clean_stack": 0.84}, {"atom": "Ga217", "bonds_angstrom": {"N233": 1.87, "N206": 1.88, "N197": 1.887}, "bond_angles_degrees": [115.6, 116.2, 121.0], "iao_charge": 0.9, "iao_charge_in_the_clean_stack": 0.84}], "distances_across_the_defect_angstrom": {"N193–N165": 1.26, "N165–N173": 1.39, "N193–N173": 2.31, "N165–N169": 2.96, "N193–N169": 3.39, "N173–N169": 3.43}, "new_bonds_angstrom": {"N165–N173": 1.39, "N165–N193": 1.26}, "broken_bonds_angstrom": {"Ga149–N165": 3.74, "N165–Ga185": 3.83, "N165–Ga191": 3.07, "N193–Ga217": 2.92}, "largest_move_of_a_host_atom_angstrom": {"within 5 Å": 1.95, "beyond": 0.12}, "hirshfeld_spins": {"N169": 0.75}, "hyperfine_couplings_MHz": [{"atom": "Ga190", "isotope": "Ga-69", "isotropic": -109.2, "principal_values": [-110.8, -109.7, -107.3]}, {"atom": "N169", "isotope": "N-14", "isotropic": 30.3, "principal_values": [-8.9, -8.3, 108.2]}, {"atom": "Ga153", "isotope": "Ga-69", "isotropic": -95.8, "principal_values": [-101.5, -97.1, -88.9]}, {"atom": "Al181", "isotope": "Al-27", "isotropic": -31.4, "principal_values": [-32.9, -32.3, -28.9]}], "localised_orbitals": [{"eV": 0.57, "spin": "down", "filling": 0.0, "share_on_the_near_atoms": 0.84, "largest_shares": {"N169": 0.67}}, {"eV": 1.43, "spin": "up", "filling": 0.0, "share_on_the_near_atoms": 0.8, "largest_shares": {"N165": 0.29, "N193": 0.21, "N173": 0.07, "Ga191": 0.06}}, {"eV": 1.45, "spin": "down", "filling": 0.0, "share_on_the_near_atoms": 0.79, "largest_shares": {"N165": 0.28, "N193": 0.19, "N173": 0.06, "Ga191": 0.06}}], "included_correction_for_periodic_images_eV": 1.44, "near_atoms_angstrom": {"N165": [0.21, -0.65, 0.19], "N193": [0.13, -0.47, 1.44], "N173": [1.43, -0.93, -0.41], "N169": [-0.03, 2.16, -0.69], "Ga157": [1.53, -0.91, -2.55], "Al213": [-1.62, -0.99, 2.46], "N129": [-0.01, 0.04, -3.18], "Ga186": [3.21, 0.05, 0.08], "Ga153": [-0.02, 1.88, -2.63], "Ga190": [1.66, 2.8, 0.01], "Ga221": [1.76, -1.02, 2.56], "Al181": [-1.66, 2.82, 0.0], "Al183": [1.61, -2.88, 0.05], "Ga217": [0.01, 2.19, 2.65], "Ga191": [-1.59, -3.14, 0.1], "Ga185": [-3.53, 0.2, 0.09], "Ga149": [-1.62, -0.91, -3.05], "N201": [-3.12, 0.01, 1.92], "N197": [-1.62, 2.74, 1.88], "N161": [-3.17, 1.88, -0.63], "N163": [0.04, -3.69, -0.62], "N207": [-1.56, -2.79, 1.95], "N206": [1.66, 2.79, 1.96], "N143": [-1.61, -2.77, -3.18], "N137": [-3.23, 0.02, -3.19], "N233": [-0.01, 1.82, 4.48], "N172": [-3.23, -3.69, -0.6], "N174": [-4.84, -0.94, -0.61]}}, "change of HSE06's formation energy in a cell of twice the area, eV": 0.1}, {"charge": "+3", "formation_energy_eV": {"HSE06": 7.04, "HISS": 6.58, "r²SCAN": 8.95}, "in_HSE06": {"net_spin_moment_mu_B": 0, "atoms": [{"atom": "N193", "bonds_angstrom": {"N165": 1.26, "Ga221": 2.032, "Al213": 2.064}, "bond_angles_degrees": [110.6, 116.9, 119.1], "iao_charge": -0.39, "iao_charge_in_the_clean_stack": -0.96}, {"atom": "N165", "bonds_angstrom": {"N193": 1.26, "N173": 1.398}, "bond_angles_degrees": [120.3], "iao_charge": 0.1, "iao_charge_in_the_clean_stack": -0.91}, {"atom": "N173", "bonds_angstrom": {"N165": 1.398, "Al183": 1.994, "Ga186": 2.079, "Ga157": 2.135}, "bond_angles_degrees": [99.1, 100.5, 104.0, 109.9, 117.7, 124.2], "iao_charge": -0.56, "iao_charge_in_the_clean_stack": -0.96}, {"atom": "N169", "bonds_angstrom": {"Al181": 1.802, "Ga190": 1.863, "Ga153": 1.875}, "bond_angles_degrees": [109.9, 111.6, 117.5], "iao_charge": -1.0, "iao_charge_in_the_clean_stack": -0.96}, {"atom": "Ga149", "bonds_angstrom": {"N129": 1.859, "N137": 1.869, "N143": 1.874}, "bond_angles_degrees": [118.9, 119.3, 119.7], "iao_charge": 0.9, "iao_charge_in_the_clean_stack": 0.85}, {"atom": "Ga185", "bonds_angstrom": {"N161": 1.86, "N174": 1.881, "N201": 1.883}, "bond_angles_degrees": [115.5, 115.9, 122.6], "iao_charge": 0.91, "iao_charge_in_the_clean_stack": 0.84}, {"atom": "Ga191", "bonds_angstrom": {"N163": 1.862, "N172": 1.879, "N207": 1.88}, "bond_angles_degrees": [115.1, 115.2, 122.6], "iao_charge": 0.89, "iao_charge_in_the_clean_stack": 0.84}, {"atom": "Ga217", "bonds_angstrom": {"N206": 1.875, "N197": 1.884, "N233": 1.889}, "bond_angles_degrees": [114.6, 115.1, 122.0], "iao_charge": 0.91, "iao_charge_in_the_clean_stack": 0.84}], "distances_across_the_defect_angstrom": {"N193–N165": 1.26, "N165–N173": 1.4, "N193–N173": 2.31, "N165–N169": 2.87, "N193–N169": 3.28, "N173–N169": 3.33}, "new_bonds_angstrom": {"N165–N173": 1.4, "N165–N193": 1.26}, "broken_bonds_angstrom": {"Ga149–N165": 3.71, "N165–Ga185": 3.82, "N165–Ga191": 3.01, "N193–Ga217": 2.92}, "largest_move_of_a_host_atom_angstrom": {"within 5 Å": 1.94, "beyond": 0.1}, "localised_orbitals": [{"eV": -0.49, "spin": "both", "filling": 1.0, "share_on_the_near_atoms": 0.46, "largest_shares": {"N169": 0.37}}, {"eV": 1.85, "spin": "both", "filling": 0.0, "share_on_the_near_atoms": 0.78, "largest_shares": {"N165": 0.28, "N193": 0.19, "Ga191": 0.07, "N173": 0.06}}, {"eV": 2.18, "spin": "both", "filling": 0.0, "share_on_the_near_atoms": 0.63, "largest_shares": {"Ga185": 0.18, "N165": 0.11, "Ga191": 0.11, "Ga149": 0.09}}], "included_correction_for_periodic_images_eV": 0.77, "near_atoms_angstrom": {"N165": [0.19, -0.7, 0.21], "N193": [0.13, -0.5, 1.45], "N173": [1.43, -0.95, -0.4], "N169": [-0.04, 2.03, -0.63], "Ga157": [1.51, -0.9, -2.53], "Al213": [-1.61, -0.99, 2.45], "Ga153": [-0.02, 1.89, -2.5], "Ga190": [1.56, 2.76, -0.03], "N129": [-0.01, 0.04, -3.19], "Ga186": [3.19, 0.06, 0.07], "Al181": [-1.57, 2.78, -0.03], "Ga221": [1.75, -1.02, 2.55], "Al183": [1.61, -2.88, 0.05], "Ga217": [0.01, 2.18, 2.61], "Ga191": [-1.58, -3.13, 0.1], "Ga185": [-3.51, 0.21, 0.08], "Ga149": [-1.61, -0.9, -3.02], "N201": [-3.12, 0.01, 1.91], "N197": [-1.63, 2.75, 1.88], "N163": [0.05, -3.7, -0.61], "N161": [-3.17, 1.9, -0.63], "N207": [-1.56, -2.8, 1.95], "N206": [1.66, 2.79, 1.96], "N143": [-1.61, -2.76, -3.17], "N137": [-3.23, 0.02, -3.18], "N233": [-0.01, 1.82, 4.47], "N172": [-3.23, -3.68, -0.6], "N174": [-4.84, -0.93, -0.6]}}, "change of HSE06's formation energy in a cell of twice the area, eV": 0.14, "higher_forms_without_the_electronic_search": {"HSE06": [{"eV_higher": 0.04, "net_spin_moment_mu_B": 0, "new_bonds_angstrom": {"N165–N193": 1.26, "N165–Al213": 2.06, "N165–Ga217": 2.03, "N169–N193": 1.4}, "broken_bonds_angstrom": {"Ga149–N165": 4.81, "N165–Ga185": 3.4, "N165–Ga191": 3.93, "N193–Al213": 2.89, "N193–Ga217": 2.83, "N193–Ga221": 3.76}}], "r²SCAN": [{"eV_higher": 0.04, "net_spin_moment_mu_B": 0, "new_bonds_angstrom": {"N165–N169": 1.42, "N165–N193": 1.28}, "broken_bonds_angstrom": {"Ga149–N165": 3.67, "N165–Ga185": 3.02, "N165–Ga191": 3.75, "N193–Ga221": 2.86}}, {"eV_higher": 0.36, "net_spin_moment_mu_B": 0, "new_bonds_angstrom": {"N165–N169": 1.59, "N165–N173": 1.58, "N165–N193": 1.56}, "broken_bonds_angstrom": {"Ga149–N165": 3.66, "N165–Ga185": 3.62, "N165–Ga191": 3.62}}, {"eV_higher": 0.59, "net_spin_moment_mu_B": 0, "new_bonds_angstrom": {"N165–N173": 1.55, "N169–N173": 1.61, "N173–N193": 1.56}, "broken_bonds_angstrom": {"Ga157–N173": 3.69, "N173–Al183": 3.68, "N173–Ga186": 3.67}}]}}, {"charge": "+2", "formation_energy_eV": {"HSE06": 8.06, "HISS": 7.96, "r²SCAN": 9.36}, "in_HSE06": {"net_spin_moment_mu_B": 1, "atoms": [{"atom": "N193", "bonds_angstrom": {"N165": 1.422, "Ga221": 1.988, "Al213": 1.989, "Ga217": 2.203}, "bond_angles_degrees": [99.8, 102.9, 108.2, 109.2, 109.2, 126.6], "iao_charge": -0.56, "iao_charge_in_the_clean_stack": -0.96}, {"atom": "N165", "bonds_angstrom": {"N193": 1.422, "N173": 1.449}, "bond_angles_degrees": [118.8], "iao_charge": -0.05, "iao_charge_in_the_clean_stack": -0.91}, {"atom": "N173", "bonds_angstrom": {"N165": 1.449, "Al183": 1.957, "Ga186": 2.045, "Ga157": 2.13}, "bond_angles_degrees": [99.3, 101.1, 102.9, 110.0, 117.7, 124.1], "iao_charge": -0.57, "iao_charge_in_the_clean_stack": -0.96}, {"atom": "N169", "bonds_angstrom": {"Al181": 1.8, "Ga153": 1.863, "Ga190": 1.865}, "bond_angles_degrees": [110.9, 112.4, 118.4], "iao_charge": -0.99, "iao_charge_in_the_clean_stack": -0.96}, {"atom": "Ga149", "bonds_angstrom": {"N129": 1.858, "N137": 1.871, "N143": 1.875}, "bond_angles_degrees": [118.6, 119.2, 119.6], "iao_charge": 0.9, "iao_charge_in_the_clean_stack": 0.85}, {"atom": "Ga185", "bonds_angstrom": {"N161": 1.865, "N201": 1.879, "N174": 1.888}, "bond_angles_degrees": [115.8, 116.7, 121.4], "iao_charge": 0.9, "iao_charge_in_the_clean_stack": 0.84}, {"atom": "Ga191", "bonds_angstrom": {"N163": 1.864, "N207": 1.877, "N172": 1.899}, "bond_angles_degrees": [114.4, 115.7, 120.4], "iao_charge": 0.88, "iao_charge_in_the_clean_stack": 0.84}], "distances_across_the_defect_angstrom": {"N193–N165": 1.42, "N165–N173": 1.45, "N193–N173": 2.47, "N165–N169": 2.86, "N193–N169": 3.25, "N173–N169": 3.34}, "new_bonds_angstrom": {"N165–N173": 1.45, "N165–N193": 1.42}, "broken_bonds_angstrom": {"Ga149–N165": 3.72, "N165–Ga185": 3.73, "N165–Ga191": 2.97}, "largest_move_of_a_host_atom_angstrom": {"within 5 Å": 1.92, "beyond": 0.1}, "hirshfeld_spins": {"N165": 0.58, "N173": 0.1, "N193": 0.09}, "hyperfine_couplings_MHz": [{"atom": "Ga217", "isotope": "Ga-69", "isotropic": 189.6, "principal_values": [174.6, 174.9, 219.2]}, {"atom": "N165", "isotope": "N-14", "isotropic": 53.9, "principal_values": [15.8, 16.1, 129.8]}, {"atom": "Al183", "isotope": "Al-27", "isotropic": 50.8, "principal_values": [47.1, 47.6, 57.6]}, {"atom": "N173", "isotope": "N-14", "isotropic": 0.4, "principal_values": [-4.7, -3.8, 9.6]}], "localised_orbitals": [{"eV": -0.28, "spin": "up", "filling": 1.0, "share_on_the_near_atoms": 0.69, "largest_shares": {"N169": 0.35, "N165": 0.09, "N193": 0.09, "N173": 0.05}}, {"eV": -0.11, "spin": "down", "filling": 1.0, "share_on_the_near_atoms": 0.77, "largest_shares": {"N169": 0.6}}, {"eV": 0.07, "spin": "up", "filling": 1.0, "share_on_the_near_atoms": 0.82, "largest_shares": {"N165": 0.27, "N169": 0.25, "N193": 0.09, "N173": 0.08}}, {"eV": 2.35, "spin": "up", "filling": 0.0, "share_on_the_near_atoms": 0.59, "largest_shares": {"Ga185": 0.2, "Ga191": 0.16, "Ga149": 0.12, "N165": 0.06}}, {"eV": 2.36, "spin": "down", "filling": 0.0, "share_on_the_near_atoms": 0.6, "largest_shares": {"Ga185": 0.18, "Ga191": 0.17, "Ga149": 0.1, "N165": 0.08}}, {"eV": 2.81, "spin": "down", "filling": 0.0, "share_on_the_near_atoms": 0.84, "largest_shares": {"N165": 0.45, "N193": 0.08, "N173": 0.08}}], "included_correction_for_periodic_images_eV": 0.33, "near_atoms_angstrom": {"N165": [0.13, -0.62, 0.27], "N193": [0.11, -0.23, 1.64], "N173": [1.4, -0.92, -0.35], "N169": [-0.04, 2.08, -0.64], "Ga157": [1.5, -0.88, -2.47], "Ga217": [0.03, 1.83, 2.42], "Al213": [-1.55, -0.96, 2.47], "Ga153": [-0.02, 1.91, -2.49], "Ga186": [3.15, 0.06, 0.08], "N129": [-0.02, 0.06, -3.18], "Ga190": [1.58, 2.78, -0.02], "Al181": [-1.57, 2.79, -0.03], "Ga221": [1.69, -1.0, 2.57], "Al183": [1.59, -2.82, 0.07], "Ga191": [-1.55, -3.07, 0.11], "Ga185": [-3.5, 0.21, 0.1], "Ga149": [-1.61, -0.88, -3.0], "N201": [-3.11, 0.0, 1.93], "N163": [0.05, -3.69, -0.61], "N161": [-3.17, 1.9, -0.63], "N207": [-1.55, -2.79, 1.97], "N143": [-1.61, -2.75, -3.17], "N137": [-3.23, 0.03, -3.18], "N172": [-3.22, -3.65, -0.59], "N174": [-4.84, -0.92, -0.59]}}, "change of HSE06's formation energy in a cell of twice the area, eV": 0.12, "higher_forms_without_the_electronic_search": {"r²SCAN": [{"eV_higher": 0.23, "net_spin_moment_mu_B": 1, "new_bonds_angstrom": {"N165–N169": 1.46, "N165–N173": 1.46, "N165–N193": 1.44}, "broken_bonds_angstrom": {"Ga149–N165": 3.56, "N165–Ga185": 3.57, "N165–Ga191": 3.58}}, {"eV_higher": 0.48, "net_spin_moment_mu_B": 1, "new_bonds_angstrom": {"N165–N173": 1.45, "N169–N173": 1.47, "N173–N193": 1.43}, "broken_bonds_angstrom": {"Ga157–N173": 3.56, "N173–Al183": 3.72, "N173–Ga186": 3.58}}]}}, {"charge": "+1", "formation_energy_eV": {"HSE06": 8.95, "HISS": 8.57, "r²SCAN": 9.28}, "in_HSE06": {"net_spin_moment_mu_B": 0, "atoms": [{"atom": "N193", "bonds_angstrom": {"Al213": 1.907, "Ga221": 1.951, "Ga217": 1.951}, "bond_angles_degrees": [114.7, 116.5, 116.5], "iao_charge": -0.64, "iao_charge_in_the_clean_stack": -0.96}, {"atom": "N165", "bonds_angstrom": {"Ga185": 1.936, "Ga191": 1.936, "Ga149": 1.945}, "bond_angles_degrees": [115.0, 115.1, 117.2], "iao_charge": -0.58, "iao_charge_in_the_clean_stack": -0.91}, {"atom": "N173", "bonds_angstrom": {"Al183": 1.898, "Ga186": 1.943, "Ga157": 1.956}, "bond_angles_degrees": [113.4, 115.5, 119.2], "iao_charge": -0.62, "iao_charge_in_the_clean_stack": -0.96}, {"atom": "N169", "bonds_angstrom": {"Al181": 1.898, "Ga190": 1.944, "Ga153": 1.956}, "bond_angles_degrees": [113.4, 115.5, 119.5], "iao_charge": -0.62, "iao_charge_in_the_clean_stack": -0.96}], "distances_across_the_defect_angstrom": {"N193–N165": 3.52, "N193–N173": 3.57, "N193–N169": 3.57, "N165–N173": 3.65, "N165–N169": 3.66, "N173–N169": 3.74}, "largest_move_of_a_host_atom_angstrom": {"within 5 Å": 0.33, "beyond": 0.03}, "hirshfeld_spins": {"N165": 0.76, "N169": -0.76, "N173": -0.76, "N193": 0.73}, "localised_orbitals": [{"eV": 1.24, "spin": "down", "filling": 0.0, "share_on_the_near_atoms": 0.8, "largest_shares": {"N193": 0.37, "N165": 0.31}}, {"eV": 1.27, "spin": "up", "filling": 0.0, "share_on_the_near_atoms": 0.83, "largest_shares": {"N169": 0.36, "N173": 0.34}}, {"eV": 1.68, "spin": "up", "filling": 0.0, "share_on_the_near_atoms": 0.84, "largest_shares": {"N173": 0.38, "N169": 0.35}}], "included_correction_for_periodic_images_eV": 0.09, "near_atoms_angstrom": {"N193": [-0.03, -0.02, 2.16], "N165": [-1.82, -1.05, -0.7], "N173": [1.84, -1.1, -0.68], "N169": [-0.03, 2.14, -0.68], "N129": [0.01, 0.0, -3.17], "Ga217": [-0.01, 1.89, 2.56], "Ga221": [1.63, -0.95, 2.56], "Al213": [-1.65, -0.95, 2.57], "Ga153": [0.0, 1.85, -2.61], "Ga157": [1.6, -0.93, -2.61], "Ga149": [-1.6, -0.92, -2.62], "Ga185": [-3.24, 0.04, 0.04], "Ga191": [-1.59, -2.83, 0.04], "Ga190": [1.65, 2.79, 0.03], "Ga186": [3.25, 0.03, 0.03], "Al181": [-1.66, 2.81, 0.03], "Al183": [1.61, -2.85, 0.03]}}, "change of HSE06's formation energy in a cell of twice the area, eV": -0.01, "higher_forms_without_the_electronic_search": {"r²SCAN": [{"eV_higher": 0.61, "net_spin_moment_mu_B": 0, "new_bonds_angstrom": {"N165–N193": 1.2}, "broken_bonds_angstrom": {"Ga149–N165": 3.49, "N165–Ga185": 3.11, "N165–Ga191": 3.12}}, {"eV_higher": 0.7, "net_spin_moment_mu_B": 0, "new_bonds_angstrom": {"N165–N169": 1.59, "N165–N173": 1.58, "N165–N193": 1.56}, "broken_bonds_angstrom": {"Ga149–N165": 3.32, "N165–Ga185": 3.33, "N165–Ga191": 3.35}}, {"eV_higher": 0.83, "net_spin_moment_mu_B": 2, "new_bonds_angstrom": {"N165–N173": 1.46, "N165–N193": 1.44}, "broken_bonds_angstrom": {"Ga149–N165": 3.46, "N165–Ga185": 3.5, "N165–Ga191": 2.86}}, {"eV_higher": 0.99, "net_spin_moment_mu_B": 0, "new_bonds_angstrom": {"Ga157–Ga186": 2.83, "N165–N173": 1.55, "N169–N173": 1.61, "N173–N193": 1.56}, "broken_bonds_angstrom": {"Ga157–N173": 3.31, "N173–Al183": 3.48, "N173–Ga186": 3.34}}, {"eV_higher": 1.29, "net_spin_moment_mu_B": 0}, {"eV_higher": 1.86, "net_spin_moment_mu_B": 4, "new_bonds_angstrom": {"N165–N193": 1.32}, "broken_bonds_angstrom": {"Ga149–N165": 3.62, "N165–Ga185": 2.85, "N165–Ga191": 2.82}}, {"eV_higher": 1.96, "net_spin_moment_mu_B": 0, "new_bonds_angstrom": {"N165–N193": 1.29}, "broken_bonds_angstrom": {"Ga149–N165": 3.69, "N165–Ga185": 2.51, "N165–Ga191": 2.59}}]}}, {"charge": "0", "formation_energy_eV": {"HSE06": 9.63, "HISS": 9.99, "r²SCAN": 9.29}, "in_HSE06": {"net_spin_moment_mu_B": 3, "atoms": [{"atom": "N193", "bonds_angstrom": {"Al213": 1.875, "Ga221": 1.922, "Ga217": 1.922}, "bond_angles_degrees": [113.5, 115.5, 115.5], "iao_charge": -0.75, "iao_charge_in_the_clean_stack": -0.96}, {"atom": "N165", "bonds_angstrom": {"Ga185": 1.917, "Ga191": 1.918, "Ga149": 1.924}, "bond_angles_degrees": [114.1, 114.1, 116.5], "iao_charge": -0.65, "iao_charge_in_the_clean_stack": -0.91}, {"atom": "N173", "bonds_angstrom": {"Al183": 1.879, "Ga186": 1.923, "Ga157": 1.931}, "bond_angles_degrees": [112.8, 114.9, 118.6], "iao_charge": -0.7, "iao_charge_in_the_clean_stack": -0.96}, {"atom": "N169", "bonds_angstrom": {"Al181": 1.878, "Ga190": 1.924, "Ga153": 1.931}, "bond_angles_degrees": [112.8, 114.9, 118.7], "iao_charge": -0.7, "iao_charge_in_the_clean_stack": -0.96}], "distances_across_the_defect_angstrom": {"N193–N165": 3.41, "N193–N173": 3.46, "N193–N169": 3.46, "N165–N173": 3.57, "N165–N169": 3.57, "N173–N169": 3.65}, "largest_move_of_a_host_atom_angstrom": {"within 5 Å": 0.28, "beyond": 0.02}, "hirshfeld_spins": {"N165": 0.63, "N169": 0.62, "N173": 0.62, "N193": 0.53}, "hyperfine_couplings_MHz": [{"atom": "N165", "isotope": "N-14", "isotropic": 12.9, "principal_values": [1.9, 1.9, 34.8]}, {"atom": "N173", "isotope": "N-14", "isotropic": 11.4, "principal_values": [0.4, 0.6, 33.3]}, {"atom": "N169", "isotope": "N-14", "isotropic": 11.4, "principal_values": [0.4, 0.5, 33.2]}, {"atom": "N193", "isotope": "N-14", "isotropic": 11.9, "principal_values": [2.6, 2.7, 30.5]}], "localised_orbitals": [{"eV": 0.47, "spin": "down", "filling": 1.0, "share_on_the_near_atoms": 0.77, "largest_shares": {"N193": 0.22, "N165": 0.15, "N169": 0.15, "N173": 0.15}}, {"eV": 1.8, "spin": "down", "filling": 0.0, "share_on_the_near_atoms": 0.84, "largest_shares": {"N173": 0.34, "N169": 0.31, "N165": 0.06}}, {"eV": 1.84, "spin": "down", "filling": 0.0, "share_on_the_near_atoms": 0.82, "largest_shares": {"N193": 0.36, "N169": 0.23, "N173": 0.11}}, {"eV": 1.93, "spin": "down", "filling": 0.0, "share_on_the_near_atoms": 0.83, "largest_shares": {"N165": 0.49, "N173": 0.13, "N193": 0.08}}], "included_correction_for_periodic_images_eV": 0.0, "near_atoms_angstrom": {"N193": [-0.04, -0.02, 2.09], "N165": [-1.77, -1.02, -0.67], "N169": [-0.03, 2.09, -0.65], "N173": [1.8, -1.07, -0.65], "Ga217": [-0.01, 1.85, 2.53], "Ga221": [1.6, -0.93, 2.53], "Al213": [-1.61, -0.93, 2.54], "Ga153": [0.0, 1.84, -2.57], "Ga157": [1.59, -0.92, -2.57], "Ga149": [-1.58, -0.91, -2.58], "N129": [0.01, 0.0, -3.18], "Ga185": [-3.21, 0.03, 0.04], "Ga191": [-1.58, -2.8, 0.04], "Ga190": [1.63, 2.77, 0.03], "Ga186": [3.22, 0.02, 0.03], "Al181": [-1.64, 2.78, 0.03], "Al183": [1.59, -2.81, 0.02]}}, "change of HSE06's formation energy in a cell of twice the area, eV": -0.01, "higher_forms_without_the_electronic_search": {"HSE06": [{"eV_higher": 0.08, "net_spin_moment_mu_B": 1}], "r²SCAN": [{"eV_higher": 0.16, "net_spin_moment_mu_B": 1}, {"eV_higher": 1.52, "net_spin_moment_mu_B": 1, "new_bonds_angstrom": {"Ga149–Ga185": 2.85, "N165–N173": 1.47, "N165–N193": 1.46}, "broken_bonds_angstrom": {"Ga149–N165": 3.33, "N165–Ga185": 3.38, "N165–Ga191": 2.84}}]}}, {"charge": "−1", "formation_energy_eV": {"HSE06": 10.99, "HISS": 11.65, "r²SCAN": 10.19}, "in_HSE06": {"net_spin_moment_mu_B": 2, "atoms": [{"atom": "N193", "bonds_angstrom": {"Al213": 1.885, "Ga221": 1.934, "Ga217": 1.934}, "bond_angles_degrees": [115.4, 117.4, 117.4], "iao_charge": -0.65, "iao_charge_in_the_clean_stack": -0.96}, {"atom": "N165", "bonds_angstrom": {"Ga185": 1.921, "Ga191": 1.924, "Ga149": 1.932}, "bond_angles_degrees": [114.9, 115.0, 118.8], "iao_charge": -0.58, "iao_charge_in_the_clean_stack": -0.91}, {"atom": "N173", "bonds_angstrom": {"Al183": 1.81, "Ga186": 1.866, "Ga157": 1.874}, "bond_angles_degrees": [109.9, 113.3, 117.9], "iao_charge": -0.97, "iao_charge_in_the_clean_stack": -0.96}, {"atom": "N169", "bonds_angstrom": {"Al181": 1.808, "Ga190": 1.867, "Ga153": 1.874}, "bond_angles_degrees": [109.8, 113.4, 118.0], "iao_charge": -0.97, "iao_charge_in_the_clean_stack": -0.96}], "distances_across_the_defect_angstrom": {"N193–N169": 3.46, "N193–N173": 3.46, "N193–N165": 3.52, "N165–N169": 3.55, "N165–N173": 3.56, "N173–N169": 3.57}, "largest_move_of_a_host_atom_angstrom": {"within 5 Å": 0.31, "beyond": 0.03}, "hirshfeld_spins": {"N165": 0.74, "N193": 0.71}, "hyperfine_couplings_MHz": [{"atom": "N165", "isotope": "N-14", "isotropic": 18.6, "principal_values": [-0.8, -0.6, 57.2]}, {"atom": "N193", "isotope": "N-14", "isotropic": 17.1, "principal_values": [-1.5, -1.5, 54.4]}, {"atom": "N173", "isotope": "N-14", "isotropic": 3.8, "principal_values": [1.8, 2.1, 7.5]}, {"atom": "N169", "isotope": "N-14", "isotropic": 3.7, "principal_values": [1.8, 2.0, 7.2]}], "localised_orbitals": [{"eV": 0.46, "spin": "up", "filling": 1.0, "share_on_the_near_atoms": 0.73, "largest_shares": {"N169": 0.3, "N173": 0.3}}, {"eV": 0.48, "spin": "down", "filling": 1.0, "share_on_the_near_atoms": 0.75, "largest_shares": {"N169": 0.28, "N173": 0.27, "N193": 0.05, "N165": 0.04}}, {"eV": 0.8, "spin": "up", "filling": 1.0, "share_on_the_near_atoms": 0.77, "largest_shares": {"N169": 0.33, "N173": 0.32}}, {"eV": 1.07, "spin": "down", "filling": 1.0, "share_on_the_near_atoms": 0.8, "largest_shares": {"N173": 0.34, "N169": 0.34}}, {"eV": 2.2, "spin": "down", "filling": 0.0, "share_on_the_near_atoms": 0.81, "largest_shares": {"N193": 0.38, "N165": 0.22, "N173": 0.06}}, {"eV": 2.55, "spin": "down", "filling": 0.0, "share_on_the_near_atoms": 0.82, "largest_shares": {"N165": 0.46, "N193": 0.27}}], "included_correction_for_periodic_images_eV": 0.11, "near_atoms_angstrom": {"N169": [-0.05, 2.03, -0.61], "N173": [1.74, -1.06, -0.61], "N193": [-0.04, -0.02, 2.17], "N165": [-1.82, -1.05, -0.69], "Ga153": [0.0, 1.83, -2.47], "Ga157": [1.59, -0.92, -2.47], "Ga217": [-0.01, 1.88, 2.51], "Ga221": [1.63, -0.95, 2.51], "Ga190": [1.57, 2.74, 0.0], "Ga186": [3.16, -0.02, 0.0], "Ga149": [-1.57, -0.91, -2.6], "Al213": [-1.64, -0.95, 2.55], "N129": [0.01, 0.0, -3.18], "Al181": [-1.58, 2.78, 0.0], "Al183": [1.62, -2.76, 0.0], "Ga185": [-3.22, 0.05, 0.04], "Ga191": [-1.57, -2.82, 0.03]}}, "change of HSE06's formation energy in a cell of twice the area, eV": -0.01, "higher_forms_without_the_electronic_search": {"r²SCAN": [{"eV_higher": 0.68, "net_spin_moment_mu_B": 0}, {"eV_higher": 2.0, "net_spin_moment_mu_B": 0, "new_bonds_angstrom": {"N165–Al213": 1.99, "N193–N229": 1.76}, "broken_bonds_angstrom": {"Al213–N229": 2.66}}]}}, {"charge": "−2", "formation_energy_eV": {"HSE06": 12.74, "HISS": 13.83, "r²SCAN": 11.5}, "in_HSE06": {"net_spin_moment_mu_B": 1, "atoms": [{"atom": "N193", "bonds_angstrom": {"Al213": 1.798, "Ga221": 1.858, "Ga217": 1.859}, "bond_angles_degrees": [115.3, 118.2, 118.3], "iao_charge": -0.99, "iao_charge_in_the_clean_stack": -0.96}, {"atom": "N165", "bonds_angstrom": {"Ga185": 1.92, "Ga191": 1.923, "Ga149": 1.927}, "bond_angles_degrees": [115.8, 116.0, 118.2], "iao_charge": -0.57, "iao_charge_in_the_clean_stack": -0.91}, {"atom": "N173", "bonds_angstrom": {"Al183": 1.803, "Ga157": 1.854, "Ga186": 1.857}, "bond_angles_degrees": [111.5, 115.0, 117.9], "iao_charge": -0.98, "iao_charge_in_the_clean_stack": -0.96}, {"atom": "N169", "bonds_angstrom": {"Al181": 1.801, "Ga153": 1.854, "Ga190": 1.859}, "bond_angles_degrees": [111.4, 115.1, 117.8], "iao_charge": -0.98, "iao_charge_in_the_clean_stack": -0.96}], "distances_across_the_defect_angstrom": {"N193–N169": 3.54, "N193–N173": 3.55, "N193–N165": 3.56, "N165–N169": 3.59, "N165–N173": 3.59, "N173–N169": 3.63}, "largest_move_of_a_host_atom_angstrom": {"within 5 Å": 0.32, "beyond": 0.04}, "hirshfeld_spins": {"N165": 0.75}, "hyperfine_couplings_MHz": [{"atom": "N165", "isotope": "N-14", "isotropic": 38.0, "principal_values": [-1.2, -1.1, 116.2]}, {"atom": "Ga185", "isotope": "Ga-69", "isotropic": -105.5, "principal_values": [-106.8, -106.6, -103.0]}, {"atom": "Ga149", "isotope": "Ga-69", "isotropic": -100.8, "principal_values": [-106.2, -102.5, -93.6]}, {"atom": "Ga191", "isotope": "Ga-69", "isotropic": -101.6, "principal_values": [-103.1, -102.6, -99.1]}], "localised_orbitals": [{"eV": 1.28, "spin": "up", "filling": 1.0, "share_on_the_near_atoms": 0.79, "largest_shares": {"N169": 0.33, "N173": 0.33}}, {"eV": 1.32, "spin": "up", "filling": 1.0, "share_on_the_near_atoms": 0.75, "largest_shares": {"N193": 0.42, "N173": 0.13, "N169": 0.12}}, {"eV": 1.35, "spin": "down", "filling": 1.0, "share_on_the_near_atoms": 0.8, "largest_shares": {"N169": 0.35, "N173": 0.31}}, {"eV": 1.39, "spin": "down", "filling": 1.0, "share_on_the_near_atoms": 0.76, "largest_shares": {"N193": 0.43, "N173": 0.14, "N169": 0.1}}, {"eV": 2.77, "spin": "down", "filling": 0.0, "share_on_the_near_atoms": 0.84, "largest_shares": {"N165": 0.69}}], "included_correction_for_periodic_images_eV": 0.39, "near_atoms_angstrom": {"N169": [-0.05, 2.07, -0.64], "N173": [1.77, -1.08, -0.64], "N165": [-1.82, -1.05, -0.69], "N193": [-0.05, -0.03, 2.22], "Ga221": [1.56, -0.91, 2.5], "Ga217": [-0.01, 1.8, 2.5], "Ga153": [0.0, 1.85, -2.48], "Ga157": [1.6, -0.92, -2.48], "Ga190": [1.56, 2.73, 0.01], "Al213": [-1.58, -0.91, 2.57], "Ga186": [3.15, -0.02, 0.01], "Ga149": [-1.56, -0.9, -2.59], "N129": [0.02, 0.01, -3.19], "Al181": [-1.57, 2.78, 0.0], "Al183": [1.62, -2.76, 0.0], "Ga185": [-3.2, 0.05, 0.06], "Ga191": [-1.56, -2.81, 0.05]}}, "change of HSE06's formation energy in a cell of twice the area, eV": 0.04, "higher_forms_without_the_electronic_search": {"r²SCAN": [{"eV_higher": 0.06, "net_spin_moment_mu_B": 1}]}}, {"charge": "−3", "formation_energy_eV": {"HSE06": 14.86, "HISS": 16.45, "r²SCAN": 13.14}, "in_HSE06": {"net_spin_moment_mu_B": 0, "atoms": [{"atom": "N193", "bonds_angstrom": {"Al213": 1.816, "Ga221": 1.865, "Ga217": 1.865, "Al241": 2.269}, "bond_angles_degrees": [88.6, 89.1, 89.1, 118.7, 120.6, 120.7], "iao_charge": -1.0, "iao_charge_in_the_clean_stack": -0.96}, {"atom": "N165", "bonds_angstrom": {"Ga185": 1.843, "Ga191": 1.845, "Ga149": 1.85}, "bond_angles_degrees": [113.3, 113.3, 116.4], "iao_charge": -0.92, "iao_charge_in_the_clean_stack": -0.91}, {"atom": "N173", "bonds_angstrom": {"Al183": 1.8, "Ga186": 1.849, "Ga157": 1.854}, "bond_angles_degrees": [111.9, 114.3, 119.2], "iao_charge": -0.99, "iao_charge_in_the_clean_stack": -0.96}, {"atom": "N169", "bonds_angstrom": {"Al181": 1.799, "Ga190": 1.85, "Ga153": 1.854}, "bond_angles_degrees": [111.9, 114.4, 119.1], "iao_charge": -0.99, "iao_charge_in_the_clean_stack": -0.96}], "distances_across_the_defect_angstrom": {"N165–N173": 3.53, "N165–N169": 3.53, "N173–N169": 3.64, "N193–N165": 3.71, "N193–N173": 3.76, "N193–N169": 3.76}, "new_bonds_angstrom": {"N193–Al241": 2.27}, "largest_move_of_a_host_atom_angstrom": {"within 5 Å": 0.6, "beyond": 0.09}, "localised_orbitals": [{"eV": 0.84, "spin": "both", "filling": 1.0, "share_on_the_near_atoms": 0.64, "largest_shares": {"N193": 0.21, "N173": 0.12, "N169": 0.11, "N165": 0.11}}, {"eV": 1.34, "spin": "both", "filling": 1.0, "share_on_the_near_atoms": 0.69, "largest_shares": {"N193": 0.3, "N173": 0.12, "N169": 0.11, "N165": 0.09}}, {"eV": 1.63, "spin": "both", "filling": 1.0, "share_on_the_near_atoms": 0.8, "largest_shares": {"N169": 0.35, "N173": 0.26, "N165": 0.07}}, {"eV": 1.75, "spin": "both", "filling": 1.0, "share_on_the_near_atoms": 0.79, "largest_shares": {"N165": 0.41, "N173": 0.17, "N169": 0.1}}], "included_correction_for_periodic_images_eV": 0.84, "near_atoms_angstrom": {"N165": [-1.74, -1.01, -0.64], "N169": [-0.03, 2.08, -0.63], "N173": [1.79, -1.07, -0.63], "N193": [-0.03, -0.02, 2.5], "Ga153": [0.0, 1.83, -2.46], "Ga157": [1.58, -0.92, -2.46], "Ga149": [-1.57, -0.91, -2.48], "Ga217": [-0.01, 1.85, 2.52], "Ga221": [1.6, -0.93, 2.52], "Ga185": [-3.14, -0.01, 0.02], "Ga191": [-1.58, -2.73, 0.02], "Al213": [-1.6, -0.93, 2.56], "Ga186": [3.16, -0.01, 0.01], "Ga190": [1.57, 2.75, 0.01], "N129": [0.01, 0.0, -3.18], "Al181": [-1.57, 2.77, 0.0], "Al183": [1.61, -2.75, 0.0], "Al241": [-0.01, -0.01, 4.77]}}, "change of HSE06's formation energy in a cell of twice the area, eV": 0.08}], "charges_tried_and_not_held": {"r²SCAN": {"+4": "a hole lay in the stack's own filled states, wholly or in part"}}, "agreement_of_the_functionals": {"formation_energies_of_one_sign": "8 of 8"}, "run_times": ["r²SCAN relaxation in our DFT code, 31 runs (319 to 320 atoms): 85 to 1,417 s each on 16 vCPUs (AMD EPYC, Intel Xeon).", "search of the defect's forms with the learned potential PET-MAD, 2 runs (319 atoms): 464 to 633 s each on 16 vCPUs (AMD EPYC).", "r²SCAN single point with a search for lower states in our DFT code, 9 runs (319 to 320 atoms): 108 to 1,829 s each on 32 vCPUs (AMD EPYC, AMD EPYC 9755, Intel Xeon).", "r²SCAN rough single points on the proposed forms in our DFT code, 8 runs (319 atoms): 212 to 390 s each on 16 vCPUs (AMD EPYC, Intel Xeon, Intel Xeon 6975P-C).", "r²SCAN relaxation in our DFT code, 25 runs (319 atoms): 139 to 3,835 s each on 32 vCPUs (AMD EPYC, Intel Xeon).", "relaxations with a learned potential, and not DFT, 14 runs (319 atoms): 8 to 20 s each on one shared H100.", "HSE06 relaxation in our DFT code, 11 runs (319 to 320 atoms): 271 to 1,525 s each on 32 vCPUs (AMD EPYC, Intel Xeon).", "HSE06 single point with a search for lower states in our DFT code (320 atoms): 49 s on one H200.", "HSE06 single point with a search for lower states in our DFT code, 20 runs (319 atoms): 50 to 297 s each on one H100.", "HISS single point with a search for lower states in our DFT code, 8 runs (319 atoms): 65 to 230 s each on one H100.", "HISS single point with a search for lower states in our DFT code (320 atoms): 75 s on one H200.", "TASK single point with a search for lower states in our DFT code, 8 runs (319 atoms): 15 to 47 s each on one H100.", "TASK single point with a search for lower states in our DFT code (320 atoms): 121 s on 32 vCPUs (AMD EPYC).", "HSE06 relaxation in our DFT code (640 atoms): 41 s on one H200.", "HSE06 relaxation in our DFT code, 8 runs (639 atoms): 60 to 152 s each on one H100."]}